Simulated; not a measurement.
{"formula": "C12H6N2S4", "space_group": "P2_1/c", "property": "relaxed structure and formation energy", "method": {"name": "r²SCAN+rVV10", "program": "dft", "known_error": "On molecular and organic crystals with hydrogen in our tests, none with a Hubbard U, it put 14 formation energies 0.1 eV per atom below their measured enthalpies, and made volumes 5% too small, on average. Its competing phases and elements may have used any of our builds. Put on one zero, their energies agreed within 0.13 meV per atom in nine of ten, but about one magnetic run in fifty ended in another state."}, "notes": ["The hull is built from a list of measured and predicted phases of these elements, in the same method. Most of those were relaxed by a learned potential and then loosely by DFT, which in a few left the potential's cell as it was.", "The formation energy leaves out zero-point energy, which matters with so much hydrogen.", "The cohesive energy is relative to free atoms, and not to free molecules.", "An organic compound can lie far above the hull and still keep, since its bonds change only over high barriers.", "The groups are judged by their atoms' distances, and leave out bonds to metals.", "A label such as C1 counts that element's sites, in the structure's order.", "The formation energy is relative to graphite, H₂ molecules, N₂ molecules and orthorhombic S₈.", "Our list of phases has no other structure of this formula, so none was compared."], "caution": "Some of these results are doubtful; see the notes after them.", "structure": {"cell": {"a": 5.974, "b": 8.31, "c": 13.195, "beta": 114.46}, "sites": [["C", "4e", 0.0654, 0.1335, 0.3272], ["C", "4e", 0.0935, 0.5142, 0.8838], ["C", "4e", 0.2334, 0.1528, 0.2823], ["C", "4e", 0.285, 0.6056, 0.8823], ["C", "4e", 0.367, 0.7393, 0.43], ["C", "4e", 0.4225, 0.0174, 0.026], ["H", "4e", 0.0243, 0.0544, 0.5772], ["H", "4e", 0.0738, 0.722, 0.1808], ["H", "4e", 0.2538, 0.2519, 0.234], ["N", "4e", 0.4522, 0.159, 0.0796], ["S", "4e", 0.2232, 0.6414, 0.5057], ["S", "4e", 0.4267, 0.5087, 0.8086]], "relaxed_in": "r²SCAN+rVV10", "before_relaxation": {"source": "a measured one from the Crystallography Open Database", "space_group": "P2_1/c", "cell": {"a": 6.004, "b": 8.358, "c": 13.402, "beta": 113.86}, "sites": [["C", "4e", 0.069, 0.1321, 0.3271], ["C", "4e", 0.0971, 0.5146, 0.8844], ["C", "4e", 0.2347, 0.1486, 0.2818], ["C", "4e", 0.2864, 0.6066, 0.8823], ["C", "4e", 0.3681, 0.7379, 0.4301], ["C", "4e", 0.4243, 0.0161, 0.0262], ["H", "4e", 0.0052, 0.055, 0.5842], ["H", "4e", 0.0533, 0.712, 0.1803], ["H", "4e", 0.25, 0.231, 0.237], ["N", "4e", 0.4528, 0.1576, 0.0804], ["S", "4e", 0.2268, 0.6434, 0.5067], ["S", "4e", 0.4268, 0.5132, 0.808]]}}, "values": {"formation_energy_eV_per_atom": 0.128, "energy_above_hull_meV_per_atom": 269, "cohesive_energy_eV_per_atom": 5.22, "band_gap_eV": 1.86, "gap_is_direct": false, "least_direct_gap_eV": 1.88, "density_g_per_cm3": 1.71, "volume_Å3_per_atom": 12.42, "magnetic_order": "none", "covalent_groups_of_non_metals_per_formula_unit": {"C12H6N2S4": 1}, "dimensions_of_bonding": 0, "is_polar": false, "nearest_neighbours_Å": {"C–H": 1.08, "C–N": 1.32, "C–C": 1.37, "C–S": 1.71}, "neighbours": {"C1 and C2": "1 H at 1.08 Å and 2 C at 1.37 to 1.41 Å (C–C–C 112 to 113°)", "C3": "1 H at 1.08 Å, 1 C at 1.37 Å and 1 S at 1.71 Å (C–C–S 112°)", "C4": "2 C at 1.38 and 1.43 Å (129° apart) and 1 S at 1.73 Å", "C5 and C6": "1 N at 1.32 to 1.35 Å, 1 C at 1.39 to 1.43 Å (N–C–C 118 to 124°) and 1 S at 1.72 to 1.76 Å", "H1, H2 and H3": "1 C at 1.08 Å", "N": "2 C at 1.32 and 1.35 Å (109° apart)", "S1 and S2": "2 C at 1.71 to 1.76 Å (89 to 92° apart)"}, "lowest_mixture_of_other_formulas": [{"formula": "C", "share_of_atoms": 0.5}, {"formula": "(NH4)2S5", "space_group": "P2_1/c", "share_of_atoms": 0.469, "formation_energy_eV_per_atom": -0.3, "structure_is_from": "the Materials Project"}, {"formula": "N2", "space_group": "P4_2/mnm", "share_of_atoms": 0.021, "formation_energy_eV_per_atom": -0.047, "structure_is_from": "the Materials Project"}, {"formula": "S", "share_of_atoms": 0.01}], "energy_above_that_mixture_meV_per_atom": 269}, "measured": ["Measured at 100 K: a = 6.004 Å, b = 8.358 Å, c = 13.402 Å and β = 113.86° (Wagner and Kubicki, Acta Crystallographica C, 2003; COD 2013103). The relaxed volume is 3.1% smaller. In the measured cell, the relaxed fractional coordinates put every atom but H within 0.04 Å of its measured place, and every H within 0.19 Å. A measured place of H is often rough, above all where it was found with X-rays, which hardly see H and put it too near the atom that it is bonded to.", "Measured: volume 12.81 Å³/atom (293 K, diffraction)."], "notes_on_the_results": {"notes": ["DFT reaches this structure both by itself and after a learned potential has taken the relaxation's first steps. No distortion of lower symmetry was looked for, except any that an order of spins or orbitals brings, so the crystal may be unstable against one.", "The strongest bonds, judged by their lengths, form separate C₁₂H₆N₂S₄ groups, and the shortest contact between those is H–H at 2.14 Å. Between atoms other than H it is N–S at 3.39 Å.", "No moments survive from a start with parallel spins.", "The band gap is indirect, from Γ to a point near k = (0.29, 0, −0.59). The least direct gap lies at a point near k = (0.24, 0, −0.48). Here k is in the reciprocal axes of the conventional cell.", "In our tests on crystals of molecules, so narrow a gap in r²SCAN+rVV10 was typically 25 to 40% narrower than HSE06's, which may itself be too narrow."]}, "run_times": {"relaxation_and_ground_state": ["The learned potential PET-MAD, first guess at the structure, which DFT may not use (48 atoms): 34 s on 4 vCPUs (AMD EPYC).", "r²SCAN+rVV10 single point, 2 runs (48 atoms, 16 k-points, spin-polarised): 12 to 13 s each on 16 vCPUs (AMD EPYC).", "r²SCAN+rVV10 relaxation, 4 runs (48 atoms): from 9 s (16 k-points, 2 steps) to 30 s (16 k-points, 14 steps) on 16 vCPUs (AMD EPYC), summing to 73 s.", "r²SCAN+rVV10 single point with band energies, 2 runs (48 atoms, 16 k-points): 12 s (bands at 22 k-points) and 22 s (bands at 90 k-points) on 16 vCPUs (AMD EPYC).", "Together these used 37 vCPU-minutes."]}}